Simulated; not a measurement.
{"formula": "Y2Mg3Fe2", "space_group": "Cmmm", "property": "altermagnetism and spin splitting", "method": {"name": "r²SCAN", "program": "dft", "known_error": "Its classing of a given order agreed with a second analysis for all 137 antiferromagnets in our tests, so it is as sure as the calculated order and structure."}, "notes": ["These values belong to the calculated collinear order, which may well not be the real one, and another order would have others.", "The remaining notes are on the crystal's structure and ground state.", "r²SCAN puts the magnetic metals Cr, Fe and Co too low in energy beside many of their compounds, so one that has been made can seem unstable, most of all where that element is among its competing phases.", "r²SCAN can give a metal moments that are too large, or that the real one lacks, and can choose the wrong order."], "structure": {"cell": {"a": 4.016, "b": 21.41, "c": 3.674}, "sites": [["Y", "4i", 0, 0.1721, 0], ["Mg", "2a", 0, 0, 0], ["Mg", "4j", 0, 0.4212, 0.5], ["Fe", "4j", 0, 0.2806, 0.5]], "relaxed_in": "r²SCAN", "starting_structure": "a calculated one from the Open Quantum Materials Database"}, "values": {"is_altermagnet": false, "largest_spin_moment_within_a_sphere_μB": 2.58}, "ground_state": {"method": "r²SCAN", "program": "dft", "energy_above_hull_meV_per_atom": 113, "magnetic_order": "antiferromagnetic"}, "notes_on_the_results": {"notes": ["In the calculated order, spins are parallel out to 8.83 Å, and opposed in all of the Fe–Fe pairs at 9.40 Å and in none at 9.59 Å. The real crystal's pattern can be another.", "It isn't an altermagnet, since a translation takes one spin's atoms to the other's, which makes the two spins' bands the same at every k-point. None of the orders that were searched is one."]}}